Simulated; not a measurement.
{"fragment": "CH2CH2I", "formula": "C2H4I", "covered_by": "acac*, 5 in the cell, or 3.1 a nm²", "abbreviations": {"acac": "acetylacetonate, C5H7O2"}, "face": "Ir(111)", "about": "Part of a network of reactions for the thermal atomic layer deposition of Ir on itself. The slab was cut from the crystal at rev-vdW-DF2's lattice (a = 3.859 Å), and is 11.1 Å thick, with its lowest 67% of atoms held. In rev-vdW-DF2's tests of this slab with Cl, CO and an adatom, a finer k-mesh than the energies' moved an energy of adsorption by up to 0.02 eV (1.0%), a wider cell (where the site was the same) by 0.05 eV (2.3%), and more held layers by 0.06 eV (2.9%), where the percentages are of those energies' mean size.", "method": "Plane-wave PAW DFT in our DFT code. rev-vdW-DF2 made the structures and vibrations, from starts that learned potentials proposed, and r²SCAN+rVV10, optB88-vdW and RPBE are single points on those structures. optB88-vdW is close kin to rev-vdW-DF2, so their agreement shows little. RPBE has no dispersion, so it binds large fragments too weakly, to the slab and to each other. A star marks what is adsorbed. Energies are electronic, with no zero-point energy unless they say so. PET-MAD ran with D3 dispersion. The slab is Ir150, with its lowest 100 atoms held, in a cell of 1.61 nm² by 30 Å, with a dipole correction. Its k-mesh is 2×2 shifted for structures and 3×3 shifted for energies, which are extrapolated from a Gaussian smearing of 0.2 eV. Each energy had a search for lower electronic states. rev-vdW-DF2's also tested for a magnet, and the other methods have spin only where it found one. In a bond or a structure the slab's atoms are marked (s) and the layer's (l), and z is from the slab's highest atom under the layer alone. Atoms count as bonded within 1.22 times the sum of their covalent radii plus 0.1 Å, and hollows of different stacking aren't told apart. Wavenumbers are with the slab held still, so by the reduced mass the stretch of a bond to one of its atoms is too low, by up to about half where that atom is much the lighter. The layer is held still too, so the stretch of a heavy atom's bond to one of its light atoms can be several times too low. The layer's copies are spectators, and whatever the equation names is added to them. Every structure has that same count, which stay whole on the slab but are arranged anew, and its energy is taken against the layer alone, as its own search arranged it, which needn't be the lowest way. What is added can squeeze the spectators into the rest of a small cell, which can cost more than on a wide face at this coverage. Only a metal atom that is added, bare or in a complex, may bond to spectators, and not if one of its ligands is their like. Any other bond to one counts as another species, and so as another step. Whether such a layer would form, or last at a process's temperature, isn't tested here.", "the_layer_alone_in_rev-vdW-DF2": {"copies_by_their_bonds": {"C to 1 Ir; O to 1 Ir (×2)": 3, "C to 1 Ir (×2); O to 1 Ir (×2)": 2}}, "known_errors": ["Against 9 binding energies of H, O and small molecules on Ru, Rh and Ir, derived from measurements, the mean absolute error was 0.33 eV (29% of the mean size) in rev-vdW-DF2, 0.49 (43%) in r²SCAN+rVV10, 0.33 (29%) in optB88-vdW and 0.29 (25%) in RPBE. In rev-vdW-DF2, all of them were too strong. RPBE's error is mostly that of NH₃ and two alkanes, which it binds too weakly or not at all. In rev-vdW-DF2, 7 differences between them of over 0.2 eV (0.61 on average) were 25% off, and 100% had the right sign. So rev-vdW-DF2 missed our pass mark (0.2 eV and 25%, with differences under 50% off and 85% right in sign). Trends between faces are barely tested. No measured case had a halogen, a precursor or a large ligand, or was on Mo or a compound.", "That check is of clean faces. Among spectators only two values were checked, water's binding among O on Ru and CO's barrier to burning among O on Rh (with 0.44 of a layer, against the measured 0.5), and the mean absolute error was 0.18 eV (20% of the mean size) in rev-vdW-DF2, 0.33 (37%) in r²SCAN+rVV10, 0.18 (21%) in optB88-vdW and 0.27 (30%) in RPBE. These are too few for a pass.", "A lower arrangement may exist. A fragment that is no step's reactant has seldom had such a start.", "Of 161 random states and tops on covered faces, a search twice as long from another seed found one lower by over 0.1 eV for 29 (18%), by 1.12 eV at most, and only a higher one for 25. It found one for 1 of the 2 that had none.", "In 14 random cases with no spin in the narrower cells, VASP's r²SCAN+rVV10 gave the saddles' heights over their two ends within 0.008 eV of this program's on average (1.0% of their mean size), and 0.04 eV at worst."], "search": "The learned potential PET-MAD relaxed 73 starts, and then 48 changes to the lowest. Some were set aside, as it broke up (31 starts); two spectators came within bonding distance (2 starts); a spectator broke up (2 starts). Another learned potential relaxed the lowest again. DFT relaxed 4 of the proposed structures.", "reaction": "2 CH4(g) + HI(g) → CH2CH2I* + 2.5 H2(g)", "its_energy_eV": {"covered": {"rev-vdW-DF2": 1.13, "r²SCAN+rVV10": 1.11, "optB88-vdW": 1.12, "RPBE": 3.07, "range": "1.96 eV, 122% of their mean size (0.02 eV without RPBE)", "signs": "agree"}, "clean": {"rev-vdW-DF2": 0.41, "r²SCAN+rVV10": 0.33, "optB88-vdW": 0.4, "RPBE": 1.79}}, "rise_from_the_clean_face_eV": {"rev-vdW-DF2": 0.72, "r²SCAN+rVV10": 0.77, "optB88-vdW": 0.72, "RPBE": 1.28, "range": "0.56 eV, 64% of their mean size (0.05 eV without RPBE)", "signs": "agree"}, "in_rev-vdW-DF2": {"bonded": "C to 1 Ir", "bonded_on_the_clean_face": "C to 1 Ir; I to 1 Ir", "bonds_to_the_slab_Å": {"C1–Ir(s)": [2.14]}, "own_bonds_Å": {"C1–H2": 1.09, "C1–H3": 1.1, "C1–C4": 1.48, "C4–H5": 1.1, "C4–H6": 1.1, "C4–I7": 2.31}, "bader_charge_e": -0.22, "bader_charges_e": {"C1": -0.1, "H2": 0.02, "H3": 0.06, "C4": -0.1, "H5": 0.06, "H6": 0.05, "I7": -0.21}, "work_function_eV": {"the_layer_alone": 3.24, "with_it": 3.77}, "wavenumbers_cm-1": "26 38 80 168 195 260 346 534 690 793 988 1028 1056 1104 1204 1387 1409 2947 3000 3047 3081", "to_the_nearest_spectators_Å": ["H2–H(l) 1.87", "H3–O(l) 2.15", "H2–O(l) 2.35"], "structure_Å": "C1 0.00 0.00 2.11; H2 -0.63 0.82 2.47; H3 1.04 0.17 2.41; C4 -0.50 -1.32 2.57; H5 0.20 -2.16 2.47; H6 -1.52 -1.59 2.28; I7 -0.81 -1.28 4.87; Ir(s) -0.08 0.13 -0.03; H(l) -1.88 2.20 2.52; O(l) 3.12 0.08 1.86; O(l) -2.90 0.41 2.00"}, "notes": ["Some of the clean face's values are from a cell of another width."], "doubts": ["Some of these results are doubtful; see the notes after them."], "notes_on_the_results": {"doubts": ["In rev-vdW-DF2 1 of 4 starts of CH2CH2I* didn't stay as they were. The lowest of those bonded to a spectator, or changed or pushed off one, 0.20 eV above the given state."]}, "run_times": ["a search for a fragment's layers with the learned potential PET-MAD (276 atoms): 7,503 s on 16 vCPUs (AMD EPYC).", "anneals by molecular dynamics, and relaxations with a learned potential, and not DFT (220 atoms): 168 s on one shared H100.", "relaxations with a learned potential, and not DFT, 2 runs (220 to 227 atoms): 2 to 5 s each on one shared H100.", "rev-vdW-DF2 relaxation of a slab in our DFT code, 9 runs (220 to 227 atoms): 433 to 1,259 s each on 16 vCPUs (AMD EPYC, Intel Xeon).", "a run of our DFT code that needed more memory (220 atoms): 724 s on 32 vCPUs (AMD EPYC).", "rev-vdW-DF2 single point on a slab in our DFT code, with a search for lower electronic states (220 atoms): 925 s on 60 vCPUs (Intel Xeon).", "a search for a fragment's poses with the learned potential PET-MAD (157 atoms): 565 s on 16 vCPUs (AMD EPYC).", "a search for a fragment's poses among spectators with the learned potential PET-MAD (227 atoms): 1,608 s on 16 vCPUs (AMD EPYC).", "rev-vdW-DF2 single point on a slab in our DFT code, with a search for lower electronic states, 2 runs (220 to 227 atoms): 1,136 to 3,268 s each on 32 vCPUs (AMD EPYC, Intel Xeon).", "r²SCAN+rVV10 single point on a slab in our DFT code, with a search for lower electronic states, 2 runs (220 to 227 atoms): 468 to 532 s each on 32 vCPUs (AMD EPYC).", "optB88-vdW single point on a slab in our DFT code, with a search for lower electronic states, 2 runs (220 to 227 atoms): 193 to 232 s each on 32 vCPUs (AMD EPYC, Intel Xeon).", "RPBE single point on a slab in our DFT code, with a search for lower electronic states, 2 runs (220 to 227 atoms): 124 to 128 s each on 32 vCPUs (AMD EPYC).", "rev-vdW-DF2 single point on a slab in our DFT code, with a search for lower electronic states (220 atoms): 176 s on 16 vCPUs (AMD EPYC).", "rev-vdW-DF2 force constants of an adsorbate by finite differences in our DFT code, 2 runs (227 atoms): 1,309 to 2,158 s each on 16 vCPUs (AMD EPYC, Intel Xeon)."]}